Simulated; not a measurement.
{"formula": "Hg3GeO2F6", "space_group": "P-3m1", "property": "spin–orbit splittings at the band edges", "method": {"name": "r²SCAN with spin–orbit coupling", "program": "dft", "known_error": "In our tests on 11 semiconductors with no atom heavier than tellurium, r²SCAN's split-off energies were typically 5% under the measured ones (in Carrier and Wei, arXiv:cond-mat/0403409), while its gaps are usually too narrow, and its spin splittings have had only one test against measurement (Sakano et al., arXiv:1205.3005)."}, "notes": ["The bands, and so the gap, were made self-consistent with spin–orbit coupling, with no atom moved.", "The crystal has an inversion, which with time reversal keeps every level twofold, so no band's spins are split.", "The remaining notes are on the crystal's structure and ground state.", "The gap of a halide in r²SCAN+rVV10 is typically 25 to 35% too narrow, by our tests."], "caution": "Some of these results are doubtful; see the notes after them.", "structure": {"cell": {"a": 6.804, "c": 4.783}, "sites": [["Hg", "3e", 0.5, 0, 0], ["Ge", "1b", 0, 0, 0.5], ["O", "2d", "1/3", "2/3", 0.1221], ["F", "6i", 0.1261, 0.8739, 0.7138]], "relaxed_in": "r²SCAN+rVV10", "starting_structure": "a calculated one, made by putting other elements into a structure from the Materials Project or the Crystallography Open Database and relaxing it with the learned potential PET-OMat"}, "values": {"r²SCAN_gap_without_the_coupling_eV": 2.4, "r²SCAN_gap_with_the_coupling_eV": 2.33, "valence_top_at": "A", "conduction_bottom_at": "Γ", "valence_spin_splitting_meV": 0, "valence_spin_splitting_coefficient_α_eV_Å": 0, "conduction_spin_splitting_meV": 0, "conduction_spin_splitting_coefficient_α_eV_Å": 0}, "ground_state": {"method": "r²SCAN+rVV10", "program": "dft", "energy_above_hull_meV_per_atom": 0, "magnetic_order": "none"}, "notes_on_the_results": {"notes": ["Without the coupling, the valence edge at A has three levels within 363 meV. With it, the second pair of levels there lies 270 meV lower than the first, and the third 559 meV lower. The closest fit to one threefold level has a split-off energy of 342 meV. That doesn't count as a value, since levels so far apart may be unrelated, and fit by chance.", "Without the coupling, the conduction edge isn't a threefold level that lies clear of the other bands, so it gets no split-off energy."]}, "run_times": {"this_property": ["r²SCAN single point, 2 runs (12 atoms): 7 s (60 k-points) and 24 s (243 k-points) on 4 vCPUs.", "r²SCAN single point with band energies, 2 runs (12 atoms, 60 k-points): 7 s (bands at 13 k-points) and 14 s (bands at 50 k-points) on 4 vCPUs.", "r²SCAN+SOC single point with band energies (12 atoms, 60 k-points, with a search for the band edges over many further k-points): 9 s on 16 vCPUs (AMD EPYC).", "Together these used 5.9 vCPU-minutes."]}}